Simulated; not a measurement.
{"formula": "Cr3Ni12Ga", "space_group": "P4/mmm", "property": "relaxed structure and formation energy", "method": {"name": "r²SCAN", "program": "dft", "known_error": "On magnetic metals in our tests, it missed measured formation enthalpies by 0.08 eV per atom and volumes by 2% on average. Its competing phases and elements may have used any of our builds. Put on one zero, their energies agreed within 0.13 meV per atom in nine of ten, but about one magnetic run in fifty ended in another state."}, "notes": ["A learned potential took the relaxation's first steps, and DFT finished it. No distortion of lower symmetry was looked for, except any that an order of spins or orbitals brings, so the crystal may be unstable against one.", "The hull is built from a list of measured and predicted phases of these elements, in the same method. Most of those were relaxed by a learned potential and then loosely by DFT, which in a few left the potential's cell as it was.", "In our tests the cohesive energies of 22 transition metals missed by 0.4 eV per atom on average, and a compound carries its elements' errors in proportion.", "The states at the Fermi level are averaged over about 0.1 eV.", "A label such as Cr1 counts that element's sites, in the structure's order.", "Our list of phases has no other structure of this formula, so none was compared.", "r²SCAN puts the magnetic metals Cr, Fe and Co too low in energy beside many of their compounds, so one that has been made can seem unstable, most of all where that element is among its competing phases. In our tests, the formation energies of CoSb, Co₂P, Zr₂Co, HfCo₂, FeGe, FeSi and Cr₃Si lay about 0.1 to 0.2 eV per atom above measured ones, but those of Pt's alloys with Cr or Fe (CrPt₃, FePt, FePt₃ and Fe₃Pt) lay about as far below.", "r²SCAN can give a metal moments that are too large, or that the real one lacks, and can choose the wrong order."], "structure": {"cell": {"a": 3.528, "c": 14.118}, "sites": [["Cr", "1a", 0, 0, 0], ["Cr", "2g", 0, 0, 0.2499], ["Ni", "1c", 0.5, 0.5, 0], ["Ni", "1d", 0.5, 0.5, 0.5], ["Ni", "2h", 0.5, 0.5, 0.2506], ["Ni", "4i", 0, 0.5, 0.1256], ["Ni", "4i", 0, 0.5, 0.3743], ["Ga", "1b", 0, 0, 0.5]], "relaxed_in": "r²SCAN", "before_relaxation": {"source": "a calculated one from the Alexandria database", "space_group": "P4/mmm", "cell": {"a": 3.551, "c": 14.251}, "sites": [["Cr", "1a", 0, 0, 0], ["Cr", "2g", 0, 0, 0.2498], ["Ni", "1c", 0.5, 0.5, 0], ["Ni", "1d", 0.5, 0.5, 0.5], ["Ni", "2h", 0.5, 0.5, 0.249], ["Ni", "4i", 0, 0.5, 0.1252], ["Ni", "4i", 0, 0.5, 0.3716], ["Ga", "1b", 0, 0, 0.5]]}}, "values": {"formation_energy_eV_per_atom": -0.054, "energy_above_hull_meV_per_atom": 16, "cohesive_energy_eV_per_atom": 4.38, "band_gap_eV": 0.0, "states_at_fermi_level_per_eV_per_atom": 0.99, "unenhanced_sommerfeld_coefficient_mJ_per_K2_per_mol_of_atoms": 2.33, "density_g_per_cm3": 8.79, "volume_Å3_per_atom": 10.98, "magnetic_order": "ferrimagnetic", "kind_of_order_is_decided_in_this_method": true, "net_moment_μB_per_formula_unit": 5.71, "dimensions_of_bonding": 3, "is_polar": false, "nearest_neighbours_Å": {"Ni–Ni": 2.48, "Cr–Ni": 2.49, "Ni–Ga": 2.49}, "neighbours": {"Cr1 and Cr2": "12 Ni at 2.49 to 2.50 Å [cuboctahedron]", "Ni1, Ni3 and Ni4": "4 Cr at 2.49 to 2.50 Å and 8 Ni at 2.48 to 2.50 Å [cuboctahedron]", "Ni2": "4 Ga at 2.49 Å and 8 Ni at 2.50 Å [cuboctahedron]", "Ni5": "8 Ni (2 at 2.48, 4 at 2.49 and 2 at 2.50 Å), 2 Cr at 2.49 Å and 2 Ga at 2.50 Å [cuboctahedron]", "Ga": "12 Ni (4 at 2.49 and 8 at 2.50 Å) [cuboctahedron]"}, "shortest_distances_of_other_pairs_Å": {"Cr–Cr": 3.53, "Ga–Ga": 3.53, "Cr–Ga": 3.53}, "lowest_mixture_of_other_formulas": [{"formula": "Ni", "share_of_atoms": 0.5}, {"formula": "CrNi12Ga3", "space_group": "P4/mmm", "share_of_atoms": 0.333, "formation_energy_eV_per_atom": -0.21, "structure_is_from": "Alexandria"}, {"formula": "Cr", "share_of_atoms": 0.167}], "energy_above_that_mixture_meV_per_atom": 16}, "notes_on_the_results": {"notes": ["The formation energy is relative to antiferromagnetic bcc Cr, ferromagnetic fcc Ni and α-Ga.", "The relaxed crystal is itself among the listed phases, one from Alexandria."]}, "run_times": {"relaxation_and_ground_state": ["The learned potential PET-OMat, first guess at the structure, which DFT may not use (16 atoms): 10 s on 4 vCPUs (AMD EPYC).", "r²SCAN single point, 4 runs (16 atoms): from 36 s (256 k-points, light settings) to 89 s (256 k-points, spin-polarised, light settings) on 4 vCPUs (Intel Xeon), summing to 4.4 min.", "r²SCAN single point, 15 runs (spin-polarised): from 20 s (32 atoms, 128 k-points, light settings) to 8.1 min (64 atoms, 64 k-points, light settings) on 16 vCPUs, summing to 27 min.", "r²SCAN relaxation (16 atoms, 256 k-points, spin-polarised, 5 steps): 34 s on 16 vCPUs (Intel Xeon).", "r²SCAN single point with band energies (16 atoms, 1,352 k-points, bands at 141 k-points, spin-polarised): 2.4 min on 16 vCPUs (Intel Xeon).", "Together these used 8.2 vCPU-hours."]}}